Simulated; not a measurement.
{"material": "amorphous Mg₂₈In₂₆Sn₂₃Zn₂₃ oxide", "family": "amorphous oxide semiconductors", "design": {"base": "Sn", "second": "Zn", "second_percent": 23, "third": "Mg", "third_percent": 28, "fourth": "In", "fourth_percent": 26}, "nominal_atomic_percent": {"In": 11.02, "Mg": 11.86, "O": 57.63, "Sn": 9.75, "Zn": 9.75}, "method": "One cell of this glass, which learned potentials quenched from the melt and DFT then relaxed. One cell's values scatter about the glass's. Springs kept the hot anions from pairing. So fast a quench leaves more disorder than a real glass has, and the composition may really crystallise or unmix. VASP then calculated the cells in r²SCAN+rVV10 at one k-point, without spin. A cell counts as relaxed if no force is over 0.15 eV/Å. A learned potential proposes how the ions follow a strain or a field, and directions in which it slides are pinned. That can leave one cell's modulus a fifth too high. The moduli are Voigt's averages, an upper bound. Neighbours are counted within 1.32 times the cation's usual distance to its three nearest anions, and their means are over the cations. The mean bond length averages each kind of bond's median. The formation energy is from the elements' crystals and molecules, whose runs had their own cutoff and k-meshes, with no correction. The electrons' responses are plain r²SCAN's. ε∞ is from our DFT code, by perturbation theory on a 3×3×3 mesh, with the cells as VASP had relaxed them. The ions' part of κ is VASP's, with Born charges from a finite field at one k-point. The spectrum is VASP's, of independent electrons on a 3×3×3 mesh, with the empty bands raised by HSE06's shift. Tauc's line is fitted where α is 30,000 to 200,000 per cm, and no gap is given where it ends well below the cells' lowest transitions. The index is at 633 nm, from our DFT code's ε∞, with that spectrum's dispersion.", "check_against_measurements": {"summary": "Against measurements on dense films and bulk glasses of oxides and oxynitrides, this method's mean error, and its root-mean-square error in a change, were: density 1% low and 5% (45 cases); Young's modulus 18% low and 21% (29 cases); index 1% high and 3% (34 cases); dielectric constant κ 3% low and 37% (76 cases); Tauc gap 13% low and 23% (31 cases, and 1 with no value). Over amorphous materials of all sorts, they were 1% high and 2% for 50 bond lengths, and 1% high and 13% for 53 coordination numbers. No formation energy or thermal conductivity was compared. Those cases had ε∞ from VASP's finite field at one k-point, so the index and κ with our DFT code's ε∞ haven't been compared with measurements.", "properties": {"density": {"bar": "met", "least_change_taken_as_resolved": "12%"}, "Young's modulus": {"bar": "missed, with an error in a change of 21% (23% among films), against a bar of 11% and 64% for predicting no change", "least_change_taken_as_resolved": "26%"}, "refractive index": {"bar": "missed, with an error in a change of 4.1% among films, against a bar of 3.5% and 19% for predicting no change", "least_change_taken_as_resolved": "7%"}, "dielectric constant κ": {"bar": "missed, with an error in a change of 37% (45% among films), against a bar of 15% and 90% for predicting no change", "least_change_taken_as_resolved": "57%"}, "mean bond length": {"bar": "missed, with an error in a change of 2.7% among films, against a bar of 2% and 22% for predicting no change", "least_change_taken_as_resolved": "4%"}, "mean coordination number": {"bar": "missed, with an error in a change of 13% (15% among films), against a bar of 10% and 69% for predicting no change", "least_change_taken_as_resolved": "17%"}}}, "atoms_in_the_cell": {"In": 10, "Mg": 12, "O": 57, "Sn": 10, "Zn": 10}, "density_g_per_cm3": 5.749, "youngs_modulus_gpa": 126.578, "mean_coordination": 5.19, "mean_bond_length_angstrom": 2.074, "formation_energy_ev_per_atom": -2.006, "static_dielectric_constant": 13.694, "refractive_index": 2.076, "bulk_modulus_gpa": 108.683, "shear_modulus_gpa": 48.464, "electronic_dielectric_constant": 4.06, "hse06_gap_between_levels_at_gamma_ev": 1.901, "failures": [], "structure_from_the_learned_potential": {"cubic_cell_side_angstrom": 10.668, "positions_angstrom": {"In": [[10.039, 4.44, 2.168], [2.808, 0.685, 6.707], [6.446, 9.888, 2.155], [9.911, 2.785, 10.13], [1.665, 1.614, 1.165], [0.789, 9.852, 9.89], [0.36, 3.834, 5.175], [3.238, 9.078, 4.377], [4.969, 5.607, 1.683], [2.749, 3.472, 8.848]], "Mg": [[9.543, 10.45, 1.511], [0.334, 5.112, 8.369], [2.352, 6.178, 3.487], [2.005, 5.191, 0.723], [3.046, 6.663, 8.899], [2.063, 6.501, 6.146], [8.502, 8.477, 8.082], [9.043, 9.676, 4.732], [8.635, 1.895, 4.862], [8.059, 5.456, 10.139], [6.307, 6.204, 7.393], [0.8, 0.888, 4.254]], "O": [[8.998, 7.85, 3.655], [2.966, 5.1, 7.404], [7.769, 0.602, 0.991], [5.397, 3.455, 1.327], [4.665, 10.393, 5.666], [5.274, 9.727, 0.256], [6.85, 1.828, 6.173], [7.527, 7.012, 8.926], [3.241, 4.8, 2.333], [3.994, 10.383, 8.206], [9.18, 6.05, 0.937], [1.824, 10.13, 5.352], [4.419, 2.623, 4.58], [10.231, 8.511, 8.966], [3.112, 2.058, 10.355], [1.364, 2.114, 5.974], [4.248, 7.254, 0.522], [10.628, 0.862, 0.284], [3.642, 4.858, 10.068], [0.172, 5.569, 6.499], [5.51, 5.006, 5.731], [10.288, 2.66, 3.591], [9.456, 8.457, 6.334], [10.411, 10.105, 3.241], [5.846, 1.698, 9.594], [2.184, 7.869, 7.511], [9.152, 5.129, 4.025], [6.285, 7.913, 6.141], [3.921, 2.491, 7.318], [1.058, 0.144, 7.99], [7.96, 5.707, 6.225], [7.301, 8.33, 1.063], [7.262, 2.934, 3.735], [7.464, 0.043, 4.007], [6.447, 4.255, 8.329], [6.952, 9.697, 8.455], [0.776, 3.556, 0.79], [9.801, 0.547, 5.675], [8.985, 1.49, 8.728], [9.36, 3.101, 6.326], [6.339, 5.748, 0.193], [1.258, 6.099, 9.785], [2.226, 4.702, 4.836], [0.744, 3.061, 8.505], [4.961, 8.827, 3.142], [9.31, 4.544, 9.073], [2.295, 8.325, 2.657], [8.46, 3.398, 0.955], [4.914, 7.533, 8.493], [0.792, 7.295, 4.64], [2.388, 1.496, 3.006], [10.492, 8.754, 0.944], [6.454, 6.085, 3.236], [0.815, 6.107, 2.215], [3.575, 7.058, 4.85], [2.591, 10.208, 0.237], [5.487, 1.117, 2.595]], "Sn": [[3.777, 4.008, 5.883], [5.812, 1.125, 4.645], [9.614, 6.713, 5.35], [6.969, 2.344, 1.754], [6.049, 7.729, 10.221], [10.435, 1.573, 7.271], [4.247, 0.482, 10.024], [0.303, 8.124, 2.802], [7.174, 4.757, 4.594], [5.363, 9.191, 7.319]], "Zn": [[3.566, 8.833, 1.324], [5.463, 7.365, 4.479], [3.745, 2.894, 2.753], [5.947, 2.417, 7.731], [0.671, 8.901, 7.061], [10.416, 7.123, 10.472], [8.031, 6.945, 2.184], [7.48, 0.558, 9.547], [5.447, 4.071, 10.02], [8.264, 4.09, 7.54]]}}, "structure_relaxed_by_dft": {"cubic_cell_side_angstrom": 10.659, "positions_angstrom": {"In": [[10.036, 4.43, 2.164], [2.809, 0.701, 6.704], [6.444, 9.874, 2.157], [9.9, 2.775, 10.125], [1.655, 1.601, 1.17], [0.799, 9.83, 9.863], [0.355, 3.835, 5.164], [3.239, 9.074, 4.381], [4.967, 5.603, 1.69], [2.738, 3.473, 8.848]], "Mg": [[9.539, 10.437, 1.498], [0.327, 5.112, 8.367], [2.344, 6.178, 3.494], [2.01, 5.186, 0.728], [3.049, 6.663, 8.899], [2.065, 6.504, 6.154], [8.492, 8.468, 8.064], [9.034, 9.667, 4.726], [8.623, 1.876, 4.845], [8.053, 5.469, 10.122], [6.297, 6.198, 7.382], [0.8, 0.887, 4.247]], "O": [[8.989, 7.841, 3.654], [2.959, 5.105, 7.402], [7.768, 0.589, 0.99], [5.383, 3.457, 1.341], [4.652, 10.397, 5.657], [5.279, 9.716, 0.258], [6.841, 1.833, 6.163], [7.513, 7.008, 8.912], [3.232, 4.807, 2.342], [4.0, 10.398, 8.203], [9.174, 6.03, 0.936], [1.815, 10.121, 5.36], [4.406, 2.623, 4.577], [10.204, 8.508, 8.957], [3.103, 2.057, 10.353], [1.367, 2.118, 5.962], [4.238, 7.243, 0.523], [10.618, 0.854, 0.267], [3.638, 4.858, 10.065], [0.171, 5.568, 6.5], [5.505, 5.0, 5.719], [10.288, 2.643, 3.577], [9.453, 8.457, 6.323], [10.404, 10.099, 3.236], [5.845, 1.71, 9.608], [2.192, 7.886, 7.517], [9.152, 5.115, 4.021], [6.279, 7.91, 6.137], [3.919, 2.497, 7.321], [1.063, 0.157, 7.982], [7.952, 5.71, 6.218], [7.3, 8.319, 1.065], [7.249, 2.919, 3.722], [7.468, 0.056, 4.004], [6.436, 4.259, 8.313], [6.942, 9.693, 8.43], [0.784, 3.547, 0.79], [9.796, 0.541, 5.672], [8.972, 1.493, 8.712], [9.346, 3.096, 6.303], [6.339, 5.743, 0.2], [1.262, 6.092, 9.777], [2.219, 4.709, 4.842], [0.736, 3.061, 8.491], [4.962, 8.811, 3.143], [9.298, 4.536, 9.072], [2.295, 8.32, 2.669], [8.459, 3.38, 0.968], [4.903, 7.527, 8.49], [0.796, 7.282, 4.64], [2.403, 1.469, 3.004], [10.495, 8.745, 0.938], [6.457, 6.062, 3.241], [0.816, 6.101, 2.213], [3.569, 7.057, 4.864], [2.587, 10.192, 0.237], [5.473, 1.104, 2.586]], "Sn": [[3.769, 4.008, 5.882], [5.798, 1.13, 4.635], [9.605, 6.707, 5.348], [6.951, 2.332, 1.738], [6.04, 7.721, 10.217], [10.422, 1.576, 7.263], [4.245, 0.484, 10.028], [0.304, 8.117, 2.797], [7.175, 4.733, 4.597], [5.339, 9.177, 7.313]], "Zn": [[3.566, 8.824, 1.334], [5.466, 7.342, 4.476], [3.741, 2.897, 2.741], [5.945, 2.413, 7.731], [0.698, 8.935, 6.993], [10.401, 7.118, 10.462], [8.022, 6.928, 2.185], [7.479, 0.552, 9.532], [5.442, 4.065, 10.015], [8.259, 4.083, 7.531]]}}, "run_times": ["r²SCAN response to a field in our DFT code, 4 runs (99 to 104 atoms): 27 to 32 s each on one H100."]}